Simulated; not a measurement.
{"formula": "Y3Pd2Au", "space_group": "Cmmm", "property": "relaxed structure and formation energy", "method": {"name": "r²SCAN", "program": "dft", "known_error": "On alloys and other crystals with few anions or none in our tests, it missed measured formation enthalpies by 0.05 eV per atom and volumes by 1.5% on average. Its competing phases and elements may have used any of our builds. Put on one zero, their energies agreed within 0.13 meV per atom in nine of ten, but about one magnetic run in fifty ended in another state."}, "notes": ["A learned potential took the relaxation's first steps, and DFT finished it. No distortion of lower symmetry was looked for, except any that an order of spins or orbitals brings, so the crystal may be unstable against one.", "The values with spin–orbit coupling rest on a further run, with no atom moved. All the others leave it out.", "The hull is built from a list of measured and predicted phases of these elements, in the same method. Most of those were relaxed by a learned potential and then loosely by DFT, which in a few left the potential's cell as it was.", "In our tests the cohesive energies of 22 transition metals missed by 0.4 eV per atom on average, and a compound carries its elements' errors in proportion.", "The states at the Fermi level are averaged over about 0.1 eV.", "A label such as Y1 counts that element's sites, in the structure's order.", "The formation energy is relative to hcp Y (ferromagnetic in r²SCAN, unlike the real metal; the moments lower that metal by about 40 meV per Y atom), fcc Pd (ferromagnetic in r²SCAN, unlike the real metal; the moments lower that metal by about 10 meV per Pd atom) and fcc Au."], "caution": "Some of these results are doubtful; see the notes after them.", "structure": {"cell": {"a": 5.004, "b": 14.969, "c": 3.521}, "sites": [["Y", "2a", 0, 0, 0], ["Y", "4i", 0, 0.3307, 0], ["Pd", "4j", 0, 0.1667, 0.5], ["Au", "2c", 0.5, 0, 0.5]], "relaxed_in": "r²SCAN", "before_relaxation": {"source": "a calculated one from the Alexandria database", "space_group": "Cmmm", "cell": {"a": 5.033, "b": 15.013, "c": 3.552}, "sites": [["Y", "2a", 0, 0, 0], ["Y", "4i", 0, 0.3308, 0], ["Pd", "4j", 0, 0.1669, 0.5], ["Au", "2c", 0.5, 0, 0.5]]}}, "values": {"formation_energy_eV_per_atom": -0.892, "energy_above_hull_meV_per_atom": 43, "cohesive_energy_eV_per_atom": 4.89, "band_gap_eV": 0.0, "states_at_fermi_level_per_eV_per_atom": 0.63, "unenhanced_sommerfeld_coefficient_mJ_per_K2_per_mol_of_atoms": 1.48, "density_g_per_cm3": 8.52, "volume_Å3_per_atom": 21.98, "magnetic_order": "none", "formation_energy_with_spin_orbit_eV_per_atom": -0.902, "band_gap_with_spin_orbit_eV": 0.0, "states_at_fermi_level_with_spin_orbit_per_eV_per_atom": 0.62, "dimensions_of_bonding": 3, "is_polar": false, "nearest_neighbours_Å": {"Y–Pd": 3.02, "Y–Au": 3.06}, "neighbours": {"Y1": "4 Pd at 3.05 Å, 4 Au at 3.06 Å and 6 Y (2 at 3.52 and 4 at 3.56 Å)", "Y2": "6 Pd (2 at 3.02 and 4 at 3.06 Å), 2 Au at 3.09 Å and 6 Y (2 at 3.48, 2 at 3.52 and 2 at 3.56 Å)", "Pd": "8 Y (2 at 3.02, 2 at 3.05 and 4 at 3.06 Å), 4 Pd (2 at 3.52 and 2 at 3.53 Å) and 2 Au at 3.53 Å", "Au": "8 Y (4 at 3.06 and 4 at 3.09 Å), 2 Au at 3.52 Å and 4 Pd at 3.53 Å"}, "lowest_mixture_of_other_formulas": [{"formula": "Y2PdAu", "space_group": "P2_1/m", "share_of_atoms": 0.667, "formation_energy_eV_per_atom": -0.942, "structure_is_from": "Alexandria"}, {"formula": "YPd", "space_group": "Cmcm", "share_of_atoms": 0.333, "formation_energy_eV_per_atom": -0.921, "structure_is_from": "the Materials Project"}], "energy_above_that_mixture_meV_per_atom": 43}, "notes_on_the_results": {"notes": ["Another structure of this formula, one built by analogy with a form of Dy₃NiPd₂, in space group P2_1/m, lies 43 meV per atom below the crystal. That structure has a formation energy of −0.936 eV per atom and 22.8 Å³ per atom, and is listed with 12 atoms in its primitive cell. On its own mesh of k-points, that structure's gap is zero in r²SCAN.", "No lower state came from starting with parallel spins."]}, "run_times": {"relaxation_and_ground_state": ["The learned potential PET-MAD, first guess at the structure, which DFT may not use (6 atoms): 9 s on 4 vCPUs (AMD EPYC).", "r²SCAN single point, 5 runs (6 atoms): from 5 s (80 k-points, spin-polarised) to 23 s (640 k-points) on 4 vCPUs, summing to 74 s.", "r²SCAN relaxation (6 atoms, 288 k-points, 5 steps): 28 s on 4 vCPUs (Intel Xeon).", "r²SCAN relaxation (6 atoms, 640 k-points, 5 steps): 19 s on 16 vCPUs (Intel Xeon).", "r²SCAN single point with band energies (6 atoms, 336 k-points, bands at 310 k-points): 5 s on 16 vCPUs (AMD EPYC).", "r²SCAN single point with density of states (6 atoms, 140 k-points, 1,120-point k-mesh for the density of states): 26 s on 4 vCPUs (Intel Xeon).", "r²SCAN+SOC single point with density of states (6 atoms, 140 k-points, 1,120-point k-mesh for the density of states): 31 s on 16 vCPUs (Intel Xeon).", "Together these used 24 vCPU-minutes."]}}